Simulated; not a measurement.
{"formula": "BaSn2F10", "space_group": "C2/c", "property": "effective masses", "method": {"name": "r²SCAN without spin–orbit coupling or phonons, as the bare bands' conductivity masses, averaged over each edge's carriers at 300 K", "program": "The DFT code and BoltzTraP2 26.3.1", "known_error": "We have no test on bands as narrow as its holes', whose masses depend strongly on the functional, and whose real carriers often hop as small polarons, while in our tests the electrons' masses of 12 semiconductors were 8% off HSE06's."}, "notes": ["A carrier's mass is the harmonic mean over directions.", "The distance to the next band is the least at one k-point, among the states within 0.1 eV of the edge.", "A density-of-states mass gives the effective density of states at 300 K, and can lie under the conductivity mass where a band isn't parabolic.", "The remaining notes are on the crystal's structure and ground state.", "The gap of a halide in r²SCAN is typically 25 to 35% too narrow, by our tests."], "caution": "Some of these results are doubtful; see the notes after them.", "values": {"electron_mass_mₑ": 0.69, "electron_masses_by_direction_mₑ": {"along b": 0.63, "at 14° from [101]": 0.7, "along [10−1]": 0.76}, "electron_density_of_states_mass_mₑ": 0.68, "effective_density_of_conduction_states_at_300_K_per_cm3": 1.4e+19, "conduction_bottom_at": "Γ", "distance_to_the_next_conduction_band_eV": 0.75, "hole_mass_mₑ": 17, "hole_masses_by_direction_mₑ": {"at 19° from the normal to the ab plane": 12, "along b": 17, "at 19° from a": 29}, "hole_density_of_states_mass_mₑ": 14, "effective_density_of_valence_states_at_300_K_per_cm3": 1.3e+21, "valence_top_at": "Γ", "distance_to_the_next_valence_band_eV": 0.0}, "structure": {"cell": {"a": 14.155, "b": 5.079, "c": 11.171, "beta": 112.46}, "sites": [["Ba", "4e", 0, -0.0512, 0.25], ["Sn", "8f", 0.176, 0.4766, 0.6155], ["F", "8f", 0.0953, 0.154, 0.5707], ["F", "8f", 0.1195, 0.3533, 0.9488], ["F", "8f", 0.0715, 0.3936, 0.1757], ["F", "8f", 0.1949, 0.1256, 0.3934], ["F", "8f", 0.241, 0.3066, 0.7981]], "relaxed_in": "r²SCAN", "starting_structure": "a calculated one from the Open Quantum Materials Database"}, "ground_state": {"method": "r²SCAN", "program": "dft", "energy_above_hull_meV_per_atom": 2, "magnetic_order": "none"}, "notes_on_the_results": {"notes": ["A check of the slopes at some points suggests that the interpolation makes the holes about 9% too heavy.", "The remaining notes are on the crystal's structure and ground state.", "The crystal's relaxation moved far from the starting structure."]}, "run_times": {"this_property": ["r²SCAN single point with band energies, 5 runs (26 atoms, 30 k-points): from 14 s (bands at 43 k-points) to 34 s (bands at 153 k-points) on 16 vCPUs (AMD EPYC), summing to 2.3 min.", "BoltzTraP2, band interpolation and Boltzmann transport (26 atoms, 18 bands, 357 irreducible k-points): 9 s on 4 vCPUs (AMD EPYC).", "Together these used 37 vCPU-minutes."]}}